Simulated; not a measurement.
{"material": "amorphous Ti₅₈La₂₂Ge₂₀ oxide", "family": "optical oxide films and glasses", "design": {"base": "Ti", "second": "La", "second_percent": 22, "third": "Ge", "third_percent": 20, "fourth": null, "fourth_percent": 0}, "nominal_atomic_percent": {"Ge": 6.92, "La": 7.61, "O": 65.4, "Ti": 20.07}, "method": "One cell of this glass, which learned potentials quenched from the melt and DFT then relaxed. One cell's values scatter about the glass's. Springs kept the hot anions from pairing. So fast a quench leaves more disorder than a real glass has, and the composition may really crystallise or unmix. VASP then calculated the cells in r²SCAN+rVV10 at one k-point, without spin. A cell counts as relaxed if no force is over 0.15 eV/Å. A learned potential proposes how the ions follow a strain or a field, and directions in which it slides are pinned. That can leave one cell's modulus a fifth too high. The moduli are Voigt's averages, an upper bound. Neighbours are counted within 1.32 times the cation's usual distance to its three nearest anions, and their means are over the cations. The mean bond length averages each kind of bond's median. The formation energy is from the elements' crystals and molecules, whose runs had their own cutoff and k-meshes, with no correction. The electrons' responses are plain r²SCAN's. The spectrum is of independent electrons on a finer mesh, with the empty bands raised by HSE06's shift. Tauc's line is fitted where α is 30,000 to 200,000 per cm, and no gap is given where it ends well below the cells' lowest transitions. The index is at 633 nm, from ε∞ in a finite field, with that spectrum's dispersion.", "check_against_measurements": {"summary": "Against measurements on dense films and bulk glasses of oxides and oxynitrides, this method's mean error, and its root-mean-square error in a change, were: density 1% low and 5% (45 cases); Young's modulus 18% low and 21% (29 cases); index 1% high and 3% (34 cases); dielectric constant κ 3% low and 37% (76 cases); Tauc gap 13% low and 23% (31 cases, and 1 with no value). Over amorphous materials of all sorts, they were 1% high and 2% for 50 bond lengths, and 1% high and 13% for 53 coordination numbers. No formation energy or thermal conductivity was compared.", "properties": {"density": {"bar": "met", "least_change_taken_as_resolved": "12%"}, "Young's modulus": {"bar": "missed, with an error in a change of 21% (23% among films), against a bar of 11% and 64% for predicting no change", "least_change_taken_as_resolved": "26%"}, "refractive index": {"bar": "missed, with an error in a change of 4.1% among films, against a bar of 3.5% and 19% for predicting no change", "least_change_taken_as_resolved": "7%"}, "dielectric constant κ": {"bar": "missed, with an error in a change of 37% (45% among films), against a bar of 15% and 90% for predicting no change", "least_change_taken_as_resolved": "57%"}, "Tauc gap": {"bar": "missed, with an error in a change of 23%, against a bar of 9% and 39% for predicting no change", "least_change_taken_as_resolved": "26%"}, "mean bond length": {"bar": "missed, with an error in a change of 2.7% among films, against a bar of 2% and 22% for predicting no change", "least_change_taken_as_resolved": "4%"}, "mean coordination number": {"bar": "missed, with an error in a change of 13% (15% among films), against a bar of 10% and 69% for predicting no change", "least_change_taken_as_resolved": "17%"}}}, "atoms_in_the_cell": {"Ge": 7, "La": 8, "O": 66, "Ti": 20}, "density_g_per_cm3": 4.616, "youngs_modulus_gpa": 87.318, "mean_coordination": 5.714, "mean_bond_length_angstrom": 2.075, "formation_energy_ev_per_atom": -3.114, "bulk_modulus_gpa": 80.788, "shear_modulus_gpa": 33.079, "failures": [], "structure_from_the_learned_potential": {"cubic_cell_side_angstrom": 10.926, "positions_angstrom": {"Ge": [[10.249, 4.738, 8.285], [3.827, 10.208, 4.425], [6.941, 7.805, 0.827], [3.582, 1.419, 6.546], [0.842, 6.352, 5.088], [5.139, 9.66, 2.073], [8.903, 10.686, 7.913]], "La": [[3.047, 4.606, 7.649], [10.812, 4.013, 2.026], [8.011, 9.119, 4.658], [4.345, 6.773, 10.195], [0.685, 1.788, 8.562], [2.506, 9.889, 10.622], [3.377, 6.92, 2.875], [6.634, 4.762, 2.413]], "O": [[10.522, 6.286, 9.061], [7.948, 4.153, 4.404], [7.195, 1.114, 10.839], [7.165, 2.068, 5.745], [10.646, 10.115, 7.92], [2.529, 7.592, 0.507], [1.654, 2.465, 3.485], [5.012, 4.377, 9.45], [1.908, 10.526, 4.647], [2.696, 2.848, 5.999], [7.776, 6.675, 5.433], [7.511, 7.431, 2.501], [4.323, 2.569, 0.549], [4.598, 10.503, 0.622], [9.012, 8.188, 7.812], [2.887, 2.586, 9.09], [5.216, 6.488, 4.425], [10.872, 0.258, 3.046], [7.127, 6.244, 8.707], [0.898, 9.557, 1.554], [9.515, 1.858, 0.934], [9.003, 4.522, 7.048], [6.464, 6.045, 0.308], [0.293, 1.111, 6.17], [3.969, 8.986, 5.655], [2.273, 5.88, 9.456], [1.424, 7.678, 4.072], [3.766, 8.841, 8.936], [2.547, 0.272, 7.37], [9.928, 3.631, 9.65], [10.781, 6.667, 6.494], [2.036, 4.894, 2.906], [5.871, 4.694, 6.482], [4.308, 0.842, 5.077], [2.327, 5.439, 5.399], [6.231, 8.482, 10.142], [1.689, 3.633, 0.63], [5.166, 7.95, 1.522], [0.894, 0.626, 10.623], [8.3, 10.606, 6.325], [0.114, 6.317, 1.088], [8.242, 0.309, 3.47], [4.209, 3.622, 3.373], [9.922, 8.321, 3.074], [6.334, 8.209, 6.962], [5.623, 9.985, 3.741], [4.87, 2.31, 7.423], [1.577, 8.511, 7.06], [0.711, 8.381, 9.66], [4.092, 5.324, 1.221], [4.189, 6.698, 7.26], [3.402, 9.512, 2.814], [6.856, 9.917, 1.331], [0.758, 4.003, 7.654], [8.881, 5.304, 2.056], [9.926, 2.482, 4.061], [10.527, 5.386, 4.286], [9.223, 1.266, 8.79], [7.242, 3.151, 8.736], [8.638, 7.667, 0.207], [7.605, 3.779, 0.181], [10.584, 9.5, 5.2], [5.031, 0.626, 9.359], [7.272, 2.36, 2.538], [9.238, 10.315, 0.893], [7.589, 10.044, 8.943]], "Ti": [[4.519, 2.426, 9.711], [0.511, 9.262, 3.385], [8.076, 2.114, 4.137], [3.209, 3.785, 1.489], [8.55, 2.447, 10.231], [7.999, 0.586, 1.637], [3.439, 8.367, 7.261], [6.516, 3.094, 7.024], [10.787, 7.94, 8.021], [9.368, 7.023, 1.75], [7.301, 8.097, 8.457], [0.451, 1.424, 4.354], [6.182, 10.569, 10.283], [0.891, 10.215, 6.281], [2.723, 3.8, 4.28], [5.874, 6.497, 6.031], [8.933, 5.293, 5.363], [1.096, 6.791, 10.516], [10.779, 0.176, 1.124], [6.784, 4.803, 9.782]]}}, "structure_relaxed_by_dft": {"cubic_cell_side_angstrom": 10.933, "positions_angstrom": {"Ge": [[10.264, 4.748, 8.284], [3.835, 10.206, 4.432], [6.95, 7.819, 0.822], [3.592, 1.415, 6.551], [0.836, 6.357, 5.094], [5.146, 9.665, 2.064], [8.915, 10.695, 7.917]], "La": [[3.062, 4.607, 7.647], [10.824, 4.018, 2.031], [7.992, 9.126, 4.687], [4.359, 6.783, 10.2], [0.693, 1.794, 8.567], [2.506, 9.883, 10.682], [3.39, 6.928, 2.889], [6.642, 4.737, 2.367]], "O": [[10.522, 6.296, 9.073], [7.907, 4.158, 4.403], [7.216, 1.107, 10.848], [7.16, 2.066, 5.755], [10.655, 10.106, 7.918], [2.527, 7.582, 0.53], [1.611, 2.481, 3.497], [5.018, 4.373, 9.447], [1.93, 10.517, 4.662], [2.706, 2.846, 5.992], [7.777, 6.681, 5.443], [7.512, 7.405, 2.494], [4.333, 2.571, 0.56], [4.619, 10.535, 0.615], [9.017, 8.195, 7.824], [2.891, 2.576, 9.1], [5.205, 6.499, 4.446], [10.866, 0.267, 3.062], [7.104, 6.255, 8.678], [0.884, 9.579, 1.572], [9.523, 1.87, 0.944], [9.011, 4.541, 7.046], [6.493, 6.054, 0.276], [0.287, 1.11, 6.18], [3.976, 8.976, 5.663], [2.277, 5.872, 9.471], [1.412, 7.685, 4.067], [3.761, 8.86, 8.966], [2.543, 0.272, 7.373], [9.936, 3.633, 9.655], [10.807, 6.689, 6.516], [2.051, 4.895, 2.891], [5.862, 4.702, 6.489], [4.342, 0.827, 5.097], [2.321, 5.432, 5.394], [6.238, 8.485, 10.13], [1.702, 3.629, 0.633], [5.169, 7.95, 1.508], [0.896, 0.621, 10.632], [8.297, 10.626, 6.328], [0.105, 6.323, 1.089], [8.236, 0.312, 3.476], [4.205, 3.594, 3.368], [9.906, 8.315, 3.082], [6.35, 8.23, 6.947], [5.636, 9.973, 3.743], [4.867, 2.328, 7.435], [1.588, 8.526, 7.069], [0.737, 8.379, 9.663], [4.136, 5.33, 1.24], [4.195, 6.713, 7.308], [3.412, 9.52, 2.803], [6.872, 9.895, 1.317], [0.769, 4.006, 7.657], [8.887, 5.29, 2.034], [9.898, 2.496, 4.074], [10.512, 5.401, 4.288], [9.24, 1.262, 8.811], [7.268, 3.16, 8.722], [8.654, 7.686, 0.2], [7.581, 3.765, 0.166], [10.591, 9.534, 5.193], [5.067, 0.647, 9.35], [7.28, 2.358, 2.523], [9.243, 10.331, 0.907], [7.604, 10.049, 8.954]], "Ti": [[4.525, 2.425, 9.726], [0.478, 9.262, 3.399], [8.059, 2.116, 4.142], [3.226, 3.798, 1.493], [8.566, 2.45, 10.237], [8.004, 0.585, 1.643], [3.447, 8.382, 7.283], [6.509, 3.098, 7.028], [10.804, 7.953, 8.031], [9.367, 7.021, 1.745], [7.306, 8.106, 8.456], [0.414, 1.439, 4.373], [6.203, 10.577, 10.278], [0.913, 10.225, 6.288], [2.718, 3.79, 4.276], [5.877, 6.512, 6.051], [8.913, 5.284, 5.353], [1.108, 6.789, 10.527], [10.787, 0.194, 1.131], [6.79, 4.809, 9.765]]}}, "run_times": ["melt and quench on the learned potential PET-MAD-S 1.6 (with VASP's single points, to correct its pressure), 6 runs (96 to 104 atoms): 8,618 to 12,144 s each on 4 vCPUs (AMD EPYC).", "r²SCAN+rVV10 relaxation in VASP, 6 runs (96 to 104 atoms): 813 to 2,194 s each on 16 vCPUs (AMD EPYC, Intel Xeon).", "r²SCAN response to a field in VASP, 4 runs (101 to 104 atoms): 1,683 to 4,493 s each on 16 vCPUs (AMD EPYC, Intel Xeon).", "r²SCAN+rVV10 force constants in VASP, 4 runs (101 to 104 atoms): 1,426 to 2,456 s each on 16 vCPUs (AMD EPYC).", "r²SCAN+rVV10 elastic constants in VASP, 6 runs (96 to 104 atoms): 2,284 to 3,742 s each on 16 vCPUs (AMD EPYC).", "HSE06 levels in VASP, 4 runs (101 to 104 atoms): 252 to 479 s each on 16 vCPUs (AMD EPYC, Intel Xeon).", "r²SCAN optical spectrum in VASP, 4 runs (101 to 104 atoms): 757 to 1,482 s each on 16 vCPUs (AMD EPYC)."]}